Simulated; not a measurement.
{"material": "amorphous SiO₂/largely crystalline HfO₂ with an oxide layer of 50% Ta and 50% Zr, at 10.9×10¹⁴ cations/cm²", "family": "thinner and thicker dipole layers between amorphous silica and largely crystalline hafnia", "design": {"dopant": "Ta", "codopant": "Zr", "share": 50, "cations": 12}, "added_cations_1e14_per_cm2": {"Ta": 5.44, "Zr": 5.44}, "method": "Learned potentials made this structure. NEP89 quenched the two films, and PET-MAD relaxed them, and then, with every mass set to 25 u, melted the middle of the stack at 5000 K, held it at 3200 K for 4.5 ps, cooled it to 1400 K in 9 ps and then to 100 K, and relaxed it. r²SCAN at 500 eV (PAW, Γ point, dipole correction) then relaxed it for up to 12 steps, towards 0.12 eV/Å. Atoms tagged 0 stayed where the potentials put them, and those tagged 2 moved as one body. The undoped stacks' and crystalline oxides' values were calculated beforehand in the DFT code, with the same PAW files. A threshold shift is the vacuum step of a blank, which is the same stack with a layer of HfO₂, less this stack's. The blank's layer has as many cations as this one. What HSE06 adds to the blank is taken from a blank with eight. No cell was tested for whether bonds still join the silica to the hafnia.", "check_against_measurements": "At this dose the method failed its check. With La, Al and Y, mean shifts from the blank were 0.37 V off, where predicting no shift gives 0.29, though the three came out in the measured order. From the stack with no layer, which wasn't the check's zero, they were 0.20 V off. The measured values were interpolated or scaled from other doses, and the other elements and quantities are unchecked at this one. Measured with Ta alone, in other stacks: about +0.1 V from a cap of unknown dose (Sato et al., VLSI Symposium 2008). No measured shift was compared for Zr.", "limits": "There is no silicon channel, gate metal or fixed charge, and the layer was put at the interface by hand. The potentials have no explicit long-range electrostatics. PET-MAD's energies favour large dipoles more than r²SCAN's do, so it probably exaggerates differences between layers. The slab's free faces can set its gap. The melt's height is fixed by an assumed volume for each oxide, which the added thickness mostly repeats.", "note": "This is one small glass. Its step scatters from glass to glass by 0.6 to 1.2 V, depending on the layer, so only the mean of many is a prediction. A state's shares are as the DFT code divides it among the atoms, and another division would give other shares.", "zero_of_the_shifts": "The blank only adds HfO₂ to HfO₂, which should shift nothing, yet its vacuum step lies 0.41 ± 0.05 V from that of the stack with no layer, for an unknown cause. So the zero of these shifts is unsure by about that much, and those from the blank were mostly more negative than the measured ones. This layer's mean shift is negative from the blank and positive from the stack with no layer, so the calculation doesn't show which way it moves a threshold.", "threshold_shift_of_all_cells_V": {"mean": -0.177, "standard_error": 0.065, "cells": 128, "mean_from_the_stack_with_no_layer": 0.232}, "r2SCAN": {"vacuum_step_hafnia_less_silica_eV": -1.608, "slab_gap_eV": 3.856, "highest_filled_state_shares": {"O": 0.95, "Si": 0.0, "Hf": 0.03, "Ta": 0.01, "Zr": 0.01}, "lowest_empty_state_shares": {"O": 0.38, "Si": 0.0, "Hf": 0.03, "Ta": 0.45, "Zr": 0.15}, "threshold_shift_V": -0.119, "largest_force_left_eV_per_angstrom": 0.089, "dopants": {"Ta": {"effective_coordination_number": 5.19, "oxygen_bond_angstrom": 1.944, "share_of_its_oxygens_on_Si": 0.1, "share_of_its_oxygens_on_Hf": 0.69}, "Zr": {"effective_coordination_number": 5.13, "oxygen_bond_angstrom": 2.075, "share_of_its_oxygens_on_Si": 0.37, "share_of_its_oxygens_on_Hf": 0.52}}, "Si_O_Si_bridges": 41, "oxygens_on_one_Si": 14, "O_O_bonds": 0}, "structure_from_the_learned_potentials": {"cell_angstrom": [10.5, 10.5, 31.0], "elements": "O O O Si O Si Si Si Si O O O Si O O Si O O Si O Si O O Si O Si O Si O Si O O O O O Si O O Si O Si O O O O O O Si O O O O O O O Si O Si Si Si Si O Si O O O O O Si O O O O Hf O Hf Hf O O O O O O O O O Hf Hf O O O Hf O Hf O O O O Hf O Hf O O O Hf O Hf Hf O O O O Hf Hf Hf O Hf Hf O Hf O O O Hf Hf Hf O O O Hf O Hf O O O O O O O O Hf O O O O Ta O O O O O O O O O O Ta Ta O O O O O O Ta O O Zr Zr Ta O Zr Zr O O O Ta O O O Zr O Zr", "tags": "101001111001011111000011000010001111110101010010000100011110101101010100221221221222211121211122222122112111212212211112111122121221112121111222111111111111111111111111111111111111111", "positions_angstrom": [[0.062, 3.831, 9.651], [8.64, 5.703, 7.649], [2.259, 9.84, 9.246], [5.654, 4.928, 6.839], [6.681, 10.021, 8.948], [5.951, 0.964, 9.286], [3.747, 6.57, 17.577], [5.798, 5.594, 12.341], [1.384, 4.694, 9.296], [6.353, 4.644, 8.286], [8.553, 8.902, 7.531], [4.229, 3.239, 19.85], [1.719, 0.686, 8.63], [7.747, 3.002, 12.528], [9.03, 8.174, 12.297], [9.459, 0.198, 11.376], [4.69, 0.676, 10.313], [9.495, 1.766, 10.951], [2.967, 1.622, 6.061], [2.766, 3.223, 5.75], [8.082, 9.222, 9.028], [2.188, 3.916, 8.119], [7.96, 7.772, 9.821], [0.326, 2.577, 10.626], [8.873, 7.211, 5.502], [7.969, 4.474, 8.496], [9.904, 9.843, 5.49], [2.728, 4.519, 6.703], [1.728, 6.431, 20.029], [0.227, 0.651, 6.031], [0.451, 7.987, 6.871], [4.494, 1.259, 5.567], [5.758, 4.194, 11.519], [9.126, 10.007, 9.957], [8.046, 4.294, 10.106], [2.767, 8.344, 9.478], [1.401, 1.663, 9.857], [4.675, 6.664, 11.855], [8.563, 2.838, 6.108], [0.414, 10.206, 11.877], [8.208, 5.837, 6.078], [6.795, 2.023, 10.19], [2.876, 1.287, 7.655], [2.791, 1.11, 12.242], [8.455, 3.114, 7.722], [5.592, 3.574, 5.974], [1.83, 7.814, 10.688], [9.53, 8.482, 6.317], [0.432, 0.506, 7.646], [6.58, 5.996, 6.031], [1.726, 0.815, 5.369], [2.242, 4.822, 10.678], [4.114, 5.325, 6.965], [0.811, 6.047, 8.658], [7.326, 1.817, 5.693], [7.735, 7.667, 11.433], [5.25, 0.851, 13.046], [4.198, 0.456, 11.868], [4.863, 8.196, 11.384], [1.43, 6.865, 7.406], [7.095, 3.359, 11.056], [1.761, 5.754, 6.254], [1.516, 4.666, 12.166], [0.848, 3.145, 12.064], [8.563, 4.352, 5.422], [3.182, 8.002, 18.121], [5.712, 1.647, 7.806], [4.344, 8.286, 9.865], [5.797, 2.002, 6.235], [6.414, 8.626, 11.644], [2.737, 7.598, 8.036], [9.898, 2.016, 5.727], [8.266, 3.079, 23.818], [9.74, 10.078, 25.202], [3.174, 3.131, 16.869], [9.741, 3.078, 25.203], [1.902, 8.328, 24.099], [6.997, 1.412, 22.024], [0.536, 4.826, 25.57], [3.015, 6.578, 23.815], [7.004, 3.664, 18.863], [5.736, 6.58, 23.621], [8.594, 1.329, 25.631], [3.343, 4.828, 25.629], [8.264, 6.581, 23.819], [1.859, 3.183, 20.18], [5.66, 2.899, 21.432], [2.307, 8.3, 15.284], [0.535, 8.329, 25.573], [9.572, 6.578, 19.932], [5.735, 10.078, 23.622], [5.95, 10.281, 21.354], [7.101, 9.518, 19.846], [0.355, 6.561, 21.479], [0.489, 3.077, 23.615], [5.784, 1.328, 25.578], [3.018, 3.078, 23.814], [8.595, 8.33, 25.631], [4.489, 3.077, 25.205], [4.365, 1.489, 21.946], [7.153, 1.33, 24.106], [3.342, 1.329, 25.628], [7.101, 6.696, 19.925], [1.676, 1.257, 21.993], [7.154, 4.829, 24.105], [9.679, 4.536, 21.286], [5.799, 6.513, 21.539], [2.798, 8.348, 20.094], [0.486, 10.077, 23.616], [6.97, 4.721, 21.724], [0.487, 6.579, 23.616], [8.596, 4.831, 25.63], [0.214, 10.189, 21.373], [7.151, 8.33, 24.108], [1.905, 4.827, 24.099], [9.772, 1.414, 21.126], [9.648, 6.452, 16.523], [3.094, 1.187, 20.429], [1.677, 4.919, 21.998], [4.486, 10.078, 25.206], [1.577, 8.273, 21.88], [0.732, 7.947, 16.749], [6.583, 8.333, 22.032], [8.252, 4.993, 19.939], [1.903, 1.329, 24.099], [9.74, 6.579, 25.202], [4.764, 0.932, 16.299], [5.784, 4.828, 25.575], [9.809, 9.764, 19.267], [4.487, 6.577, 25.205], [5.739, 3.078, 23.621], [8.759, 9.239, 14.3], [5.761, 1.36, 19.762], [4.117, 9.784, 20.653], [3.342, 8.328, 25.627], [4.118, 6.99, 20.717], [0.535, 1.329, 25.57], [2.952, 6.255, 16.148], [9.474, 8.507, 21.44], [5.788, 3.547, 16.638], [0.383, 2.965, 21.551], [3.014, 10.079, 23.815], [8.264, 10.079, 23.818], [5.783, 8.328, 25.58], [5.619, 5.52, 13.951], [2.819, 1.264, 16.478], [3.352, 1.145, 18.388], [4.023, 9.323, 12.208], [8.877, 7.944, 17.847], [9.28, 7.437, 14.89], [10.024, 1.528, 14.063], [2.439, 4.573, 13.493], [3.542, 5.343, 18.614], [8.406, 0.162, 12.64], [6.825, 8.627, 14.648], [0.426, 5.858, 12.26], [10.328, 9.511, 17.434], [8.259, 1.923, 13.991], [7.278, 6.226, 12.003], [1.261, 0.191, 17.077], [9.163, 10.054, 16.164], [0.58, 9.328, 14.21], [4.393, 8.381, 15.198], [7.609, 5.807, 16.059], [8.457, 8.282, 19.749], [1.702, 10.143, 20.002], [4.417, 4.734, 21.699], [1.373, 0.714, 13.577], [5.898, 6.93, 15.316], [3.004, 4.842, 20.405], [7.234, 0.604, 14.827], [2.163, 4.355, 15.439], [5.308, 10.24, 14.703], [2.881, 10.364, 14.917], [9.006, 4.907, 17.98], [5.315, 6.638, 17.187], [7.52, 4.116, 16.903], [2.162, 7.402, 13.639], [1.847, 2.211, 15.044], [8.308, 3.039, 15.579], [0.732, 7.844, 12.334], [0.423, 5.037, 15.911], [5.071, 2.414, 18.196]]}, "structure_after_r2SCAN": {"cell_angstrom": [10.5, 10.5, 31.0], "elements": "O O O Si O Si Si Si Si O O O Si O O Si O O Si O Si O O Si O Si O Si O Si O O O O O Si O O Si O Si O O O O O O Si O O O O O O O Si O Si Si Si Si O Si O O O O O Si O O O O Hf O Hf Hf O O O O O O O O O Hf Hf O O O Hf O Hf O O O O Hf O Hf O O O Hf O Hf Hf O O O O Hf Hf Hf O Hf Hf O Hf O O O Hf Hf Hf O O O Hf O Hf O O O O O O O O Hf O O O O Ta O O O O O O O O O O Ta Ta O O O O O O Ta O O Zr Zr Ta O Zr Zr O O O Ta O O O Zr O Zr", "tags": "101001111001011111000011000010001111110101010010000100011110101101010100221221221222211121211122222122112111212212211112111122121221112121111222111111111111111111111111111111111111111", "positions_angstrom": [[0.083, 3.845, 9.669], [8.64, 5.703, 7.649], [2.258, 9.837, 9.249], [5.654, 4.928, 6.839], [6.681, 10.021, 8.948], [5.981, 0.971, 9.26], [4.039, 6.49, 17.378], [5.842, 5.577, 12.27], [1.4, 4.7, 9.286], [6.353, 4.644, 8.286], [8.553, 8.902, 7.531], [4.507, 3.123, 19.614], [1.719, 0.686, 8.63], [7.791, 3.008, 12.481], [9.127, 8.14, 12.208], [9.536, 0.174, 11.308], [4.706, 0.689, 10.245], [9.555, 1.758, 10.949], [2.967, 1.622, 6.061], [2.766, 3.223, 5.75], [8.082, 9.222, 9.028], [2.188, 3.916, 8.119], [7.98, 7.764, 9.792], [0.37, 2.587, 10.622], [8.873, 7.211, 5.502], [7.969, 4.474, 8.496], [9.904, 9.843, 5.49], [2.728, 4.519, 6.703], [1.992, 6.314, 19.765], [0.227, 0.651, 6.031], [0.451, 7.987, 6.871], [4.494, 1.259, 5.567], [5.782, 4.187, 11.442], [9.166, 10.013, 9.895], [8.078, 4.294, 10.096], [2.809, 8.355, 9.461], [1.432, 1.67, 9.851], [4.74, 6.669, 11.792], [8.563, 2.838, 6.108], [0.481, 10.167, 11.813], [8.208, 5.837, 6.078], [6.843, 2.007, 10.169], [2.876, 1.287, 7.655], [2.893, 1.141, 12.164], [8.455, 3.114, 7.722], [5.592, 3.574, 5.974], [1.921, 7.783, 10.684], [9.53, 8.482, 6.317], [0.432, 0.506, 7.646], [6.58, 5.996, 6.031], [1.726, 0.815, 5.369], [2.305, 4.816, 10.631], [4.114, 5.325, 6.965], [0.811, 6.047, 8.658], [7.326, 1.817, 5.693], [7.8, 7.647, 11.402], [5.392, 0.884, 12.932], [4.295, 0.482, 11.805], [4.933, 8.204, 11.336], [1.43, 6.865, 7.406], [7.126, 3.348, 11.023], [1.761, 5.754, 6.254], [1.635, 4.634, 12.127], [0.922, 3.134, 12.053], [8.563, 4.352, 5.422], [3.436, 7.912, 17.889], [5.712, 1.647, 7.806], [4.394, 8.32, 9.826], [5.797, 2.002, 6.235], [6.485, 8.614, 11.628], [2.737, 7.598, 8.036], [9.898, 2.016, 5.727], [8.568, 2.964, 23.541], [10.041, 9.963, 24.926], [3.456, 3.048, 16.686], [10.043, 2.963, 24.926], [2.204, 8.213, 23.822], [7.298, 1.301, 21.735], [0.837, 4.711, 25.293], [3.317, 6.463, 23.538], [7.271, 3.56, 18.632], [6.038, 6.465, 23.344], [8.896, 1.215, 25.354], [3.645, 4.713, 25.352], [8.566, 6.466, 23.542], [2.127, 3.101, 19.886], [5.958, 2.788, 21.16], [2.553, 8.232, 15.166], [0.836, 8.214, 25.296], [9.821, 6.477, 19.722], [6.037, 9.964, 23.345], [6.237, 10.184, 21.064], [7.32, 9.402, 19.532], [0.637, 6.437, 21.217], [0.79, 2.963, 23.338], [6.085, 1.213, 25.301], [3.319, 2.964, 23.537], [8.896, 8.216, 25.354], [4.791, 2.962, 24.928], [4.677, 1.37, 21.686], [7.454, 1.215, 23.83], [3.644, 1.214, 25.351], [7.358, 6.562, 19.656], [1.978, 1.147, 21.719], [7.456, 4.714, 23.828], [9.986, 4.409, 21.014], [6.079, 6.398, 21.268], [3.068, 8.233, 19.858], [0.788, 9.962, 23.339], [7.268, 4.612, 21.472], [0.788, 6.464, 23.339], [8.897, 4.716, 25.353], [0.494, 10.072, 21.121], [7.452, 8.215, 23.831], [2.206, 4.712, 23.822], [10.069, 1.3, 20.886], [9.904, 6.39, 16.326], [3.395, 1.036, 20.182], [1.98, 4.806, 21.734], [4.788, 9.963, 24.929], [1.862, 8.157, 21.621], [0.982, 7.857, 16.596], [6.908, 8.216, 21.736], [8.534, 4.884, 19.701], [2.205, 1.214, 23.822], [10.042, 6.464, 24.925], [4.988, 0.886, 16.119], [6.086, 4.713, 25.298], [10.041, 9.675, 19.098], [4.789, 6.462, 24.928], [6.04, 2.963, 23.344], [8.951, 9.219, 14.205], [6.014, 1.233, 19.483], [4.392, 9.667, 20.401], [3.644, 8.213, 25.35], [4.394, 6.874, 20.465], [0.836, 1.214, 25.293], [3.268, 6.173, 15.952], [9.742, 8.405, 21.233], [6.015, 3.542, 16.411], [0.685, 2.844, 21.277], [3.316, 9.964, 23.538], [8.565, 9.964, 23.542], [6.084, 8.213, 25.303], [5.681, 5.463, 13.874], [3.029, 1.182, 16.291], [3.589, 1.058, 18.167], [4.134, 9.35, 12.183], [9.138, 7.853, 17.672], [9.538, 7.414, 14.714], [10.142, 1.369, 13.956], [2.672, 4.513, 13.354], [3.834, 5.236, 18.372], [8.457, 0.113, 12.544], [7.048, 8.589, 14.514], [0.533, 5.806, 12.287], [10.56, 9.422, 17.276], [8.388, 1.853, 13.853], [7.332, 6.211, 11.973], [1.488, 0.101, 16.885], [9.357, 10.004, 16.061], [0.806, 9.264, 14.109], [4.629, 8.34, 15.075], [7.861, 5.755, 15.822], [8.689, 8.178, 19.57], [1.969, 10.01, 19.733], [4.714, 4.628, 21.442], [1.504, 0.654, 13.473], [6.133, 6.883, 15.173], [3.295, 4.718, 20.15], [7.373, 0.588, 14.754], [2.439, 4.284, 15.294], [5.498, 10.184, 14.533], [3.103, 10.316, 14.758], [9.26, 4.853, 17.749], [5.617, 6.609, 17.058], [7.757, 4.072, 16.691], [2.364, 7.33, 13.54], [2.005, 2.155, 14.92], [8.567, 2.97, 15.432], [0.841, 7.776, 12.329], [0.711, 5.006, 15.736], [5.322, 2.325, 17.919]]}, "run_times": ["melt and quench of 2 cells with the learned potential PET-MAD, 64 runs (183 atoms): 2,191 to 5,471 s each on 4 vCPUs (AMD EPYC, Intel Xeon).", "r²SCAN relaxation, 128 runs (183 atoms): 156 to 1,100 s each on 16 vCPUs (AMD EPYC, Intel Xeon).", "HSE06 single point, 4 runs (183 atoms): 549 to 808 s each on 16 vCPUs (AMD EPYC)."]}